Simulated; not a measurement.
{"formula": "La4SbTe3", "space_group": "I4/mmm", "property": "Bader charges", "method": {"name": "r²SCAN+rVV10, with Bader's analysis of the density", "program": "our DFT code", "known_error": "In our tests on over 100 crystals, our DFT code's and VASP's mean charges of an element differed by 0.01 e in the median, and by about 0.3 e at most, in perchlorates, where our DFT code's match a calculation with all the electrons."}, "notes": ["A Bader charge is not an oxidation state: in a salt it's usually smaller, and in an alloy it also counts how the atoms share the space.", "Our own script averages the atoms' charges, and gives any maximum of the density on a bond between two like atoms of a non-metal or metalloid to those atoms.", "Electrons between the atoms, as in an electride, count as an atom's unless the density has a maximum there.", "The values leave out spin–orbit coupling."], "structure": {"cell": {"a": 6.475, "c": 12.97}, "sites": [["La", "4c", 0, 0.5, 0], ["La", "4e", 0, 0, 0.246], ["Sb", "2a", 0, 0, 0], ["Te", "2b", 0, 0, 0.5], ["Te", "4d", 0, 0.5, 0.25]], "relaxed_in": "r²SCAN+rVV10", "starting_structure": "a calculated one from the Alexandria database"}, "values": {"mean_charges_e": {"La": 1.52, "Sb": -1.74, "Te": -1.45}, "mean_basin_volumes_Å3": {"La": 24.7, "Sb": 44.6, "Te": 42.8}}, "ground_state": {"method": "r²SCAN+rVV10", "program": "our DFT code", "energy_above_hull_meV_per_atom": 2, "magnetic_order": "none"}, "run_times": {"this_property": ["Our DFT code, r²SCAN+rVV10 single point with Bader charges (8 atoms, 392 k-points): 39 s on 4 vCPUs (AMD EPYC)."]}}